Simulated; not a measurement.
{"formula": "YMn3(BO3)4", "space_group": "R3", "property": "magnetic ordering temperature, exchange couplings and magnons", "method": {"name": "r²SCAN+U (U = 1.7 eV on Mn) fit to collinear orders' energies, with a classical Monte Carlo", "program": "The DFT code and UppASD 6.0.2", "known_error": "On oxides and fluorides with a U it was mostly too low, and came within a quarter of the measured ordering temperature for 7 of 9 in our first test but only 1 of 11 in a second, where it gave 0.1 to 2 times the measured one, and it was far too high for a ferromagnetic iodide."}, "notes": ["The couplings are from the energies of collinear orders, with the relaxed crystal held. 14 runs were made, in cells of up to 40 atoms. The k-meshes have 50 to 100 points.", "The Curie–Weiss temperature is much rougher than an ordering temperature, and can have the wrong sign where couplings compete.", "A coupling's neighbours are the number of such pairs that an atom of its first site has, on average.", "With the same couplings, quantum spins S would have mean-field and Curie–Weiss temperatures (S + 1)/S times as large as these classical ones.", "With a U the couplings and magnons may still be too strong. Classical spins order too low, which can hide that in the temperature.", "The remaining notes are on the crystal's structure and ground state.", "In our tests on oxides, the gap in r²SCAN with a U missed measured ones by 0.5 eV on average, and was about as often too wide as too narrow.", "r²SCAN+U can choose the wrong magnetic order, or give one to a crystal that really has none.", "With a U, an order of the d orbitals can distort a crystal far more than it really does."], "caution": "Some of these results are doubtful; see the notes after them.", "values": {"curie_temperature_K": 65, "mean_field_temperature_K": 125, "curie_weiss_temperature_K": 125, "model_keeps_the_order": true, "magnon_bandwidth_meV": 30, "spin_wave_stiffness_meV_Å2": 28, "exchange_stiffness_pJ_per_m": 0.67, "mean_spins_with_what_they_induce_μB": {"Mn": 4.0}, "chief_couplings": [{"pair": "Mn–Mn", "distance_Å": 3.19, "neighbours": 2, "J_meV": 13.2}, {"pair": "Mn–Mn", "distance_Å": 4.39, "neighbours": 2, "J_meV": 0.6}, {"pair": "Mn–Mn", "distance_Å": 4.81, "neighbours": 2, "J_meV": 1.1}, {"pair": "Mn–Mn", "distance_Å": 6.02, "neighbours": 2, "J_meV": 1.0}, {"pair": "Mn–Mn", "distance_Å": 6.02, "neighbours": 2, "J_meV": 0.25}]}, "structure": {"cell": {"a": 9.433, "c": 7.718}, "sites": [["Y", "3a", 0, 0, 0], ["Mn", "9b", 0.0015, 0.552, 0.0212], ["B", "3a", 0, 0, 0.521], ["B", "9b", 0.1184, 0.337, 0.8593], ["O", "9b", 0.0177, 0.1956, 0.1882], ["O", "9b", 0.0223, 0.602, 0.5684], ["O", "9b", 0.1402, 0.4508, 0.4869], ["O", "9b", 0.1465, 0.1452, 0.5224]], "relaxed_in": "r²SCAN+U (U = 1.7 eV on Mn)", "starting_structure": "a guess, made by putting other elements into a known structure and scaling its cell"}, "ground_state": {"method": "r²SCAN+U", "program": "dft", "energy_above_hull_meV_per_atom": 28, "magnetic_order": "ferromagnetic"}, "notes_on_the_results": {"notes": ["They are fitted to E = −Σ J e·e over pairs of unit vectors, so a positive J favours parallel spins. There are 7 couplings, out to 6.0 Å, which take in those of longer bonds. Of the couplings, 2 are too small to tell from none, and taken as none. The fit has no separate term for one bond within that reach, at 6.02 Å, so its coupling is either missing or taken in by others. The fit misses the energies by 0.11 meV per spin, where those energies span 30 meV per spin.", "All of one atom's couplings add up to: Mn +32.3 meV.", "In the model this order is stable against every small turn, so no spiral, canting or other order lies lower.", "The magnons are from linear spin-wave theory without anisotropy. Their stiffness is the geometric mean of three principal values that run from 21 to 50 meV Å².", "The remaining notes are on the crystal's structure and ground state.", "The crystal's relaxation began in space group R32 with 20 atoms in the primitive cell, and didn't keep that symmetry."]}, "run_times": {"this_property": ["r²SCAN+U single point, 14 runs (spin-polarised): from 10 s (20 atoms, 100 k-points) to 71 s (40 atoms, 64 k-points) on 16 vCPUs (AMD EPYC), summing to 11 min.", "UppASD, classical Heisenberg Monte Carlo temperature scan with the model's ground state and spin waves (3 spins and 15 couplings per cell, supercells of some thousands of spins): 14 s on 16 vCPUs (Intel Xeon).", "Together these used 3.1 vCPU-hours."]}}